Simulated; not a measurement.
{"formula": "SbTeBr", "space_group": "P3m1", "property": "spin–orbit splittings at the band edges", "method": {"name": "r²SCAN with spin–orbit coupling", "program": "dft", "known_error": "In our tests on 11 semiconductors with no atom heavier than tellurium, r²SCAN's split-off energies were typically 5% under the measured ones (in Carrier and Wei, arXiv:cond-mat/0403409), while its gaps are usually too narrow, and its spin splittings have had only one test against measurement (Sakano et al., arXiv:1205.3005)."}, "notes": ["The bands, and so the gap, were made self-consistent with spin–orbit coupling, with no atom moved.", "Coordinates of k are in the reciprocal axes of the conventional cell.", "The remaining notes are on the crystal's structure and ground state.", "With spin–orbit coupling a gap in r²SCAN+rVV10 is usually too narrow, so it needn't be nearer the real one than the gap without."], "caution": "The crystal's structure or ground state is in some doubt; see the notes after the results.", "structure": {"cell": {"a": 4.18, "c": 6.572}, "sites": [["Sb", "1a", 0, 0, 0], ["Te", "1b", "1/3", "2/3", 0.2598], ["Br", "1c", "2/3", "1/3", 0.7159]], "relaxed_in": "r²SCAN+rVV10", "starting_structure": "a calculated one, made by putting other elements into a structure from the Materials Project or the Crystallography Open Database and relaxing it with the learned potential PET-OMat"}, "values": {"r²SCAN_gap_without_the_coupling_eV": 1.01, "r²SCAN_gap_with_the_coupling_eV": 0.74, "valence_top_at": "near k = (0.03, 0, 0.5)", "conduction_bottom_at": "near k = (0.01, 0, 0.5)", "valence_spin_splitting_meV": 100, "valence_spin_splitting_coefficient_α_eV_Å": 1.3, "conduction_spin_splitting_meV": 17, "conduction_spin_splitting_coefficient_α_eV_Å": 0.73}, "ground_state": {"method": "r²SCAN+rVV10", "program": "dft", "energy_above_hull_meV_per_atom": 0, "magnetic_order": "none"}, "notes_on_the_results": {"notes": ["Without the coupling, the conduction edge at A has three levels within 673 meV. With it, the second pair of levels there lies 713 meV higher than the first, and the third 1.10 eV higher. The closest fit to one threefold level has a split-off energy of 686 meV. That doesn't count as a value, since levels so far apart may be unrelated, and fit by chance.", "Without the coupling, the valence edge isn't a threefold level that lies clear of the other bands, so it gets no split-off energy.", "Spins at the valence edge: the band's two branches lie 101 meV apart. The edge lies 0.048 Å⁻¹ from A, where time reversal makes them meet, and 36 meV higher than the band there. Near A they part by 2αk, with a linear coefficient α of 1.26 eV Å across [0 0 1] and next to nothing along it. The spins circle round the point at right angles to k, in Rashba's pattern. Their component along any one axis makes up at most 50% of their squared length, with each direction of k weighted by its splitting squared. Rashba's pattern makes up 100% of the spins' squared length, with the same weights.", "Spins at the conduction edge: the band's two branches lie 17 meV apart. The edge lies 0.012 Å⁻¹ from A, where time reversal makes them meet, and 4.5 meV lower than the band there. Near A they part by 2αk, with a linear coefficient α of 0.73 eV Å across [0 0 1] and next to nothing along it. The spins circle round the point at right angles to k, in Rashba's pattern. Their component along any one axis makes up at most 50% of their squared length, with each direction of k weighted by its splitting squared. Rashba's pattern makes up 100% of the spins' squared length, with the same weights.", "The remaining notes are on the crystal's structure and ground state.", "At its size, the gap in r²SCAN+rVV10 is typically 20 to 40% too narrow, by our tests, and can be under half the real one."]}, "run_times": {"this_property": ["r²SCAN single point, 2 runs (3 atoms): 4 s (144 k-points) and 7 s (450 k-points) on 4 vCPUs (AMD EPYC).", "r²SCAN single point with band energies, 2 runs (3 atoms, 144 k-points): 8 s (bands at 103 k-points) and 8 s (bands at 15 k-points) on 4 vCPUs.", "r²SCAN+SOC single point with band energies (3 atoms, 144 k-points, with a search for the band edges over many further k-points): 13 s on 4 vCPUs (AMD EPYC).", "Together these used 2.7 vCPU-minutes."]}}